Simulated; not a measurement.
{"property": "core-level binding energies and their shifts (XPS)", "surface": "bare Rh(111)", "species": "N2H4 (hydrazine), adsorbed whole. 2 of its N are each bonded to 1 Rh of the surface.", "structure_from": "r²SCAN+rVV10 in our DFT code relaxed it, after a search with a learned potential. It's the lowest structure found in which the adsorbate stays whole, and its reactions, which may lead lower, weren't searched for. In that functional it lies at -1.76 eV from the clean slab and the free adsorbate.", "series": ["Core levels after adsorption of N2H4 on the close-packed faces of bare metals, changing the metal"], "slab": "The slab was cut from the bulk crystal, with 4 atomic layers. The lowest 2 are held at the bulk's places. Here its cell has 64 Rh, 2 N and 4 H in all, on 0.99 nm², which makes 1.01 of the added species per nm².", "definition": "A binding energy is the energy that takes one electron out of that atom's core shell, with the other electrons relaxed and the nuclei held, as in the main line of an X-ray photoelectron spectrum (XPS). It counts from the Fermi level. For a shift from a gas, the clean face's work function is added. A shift is this line less the other, so that a positive one is a higher binding energy. Its initial-state part is the change in the depth of the shell's Kohn–Sham level without a hole, and its final-state part is the rest, which is negative where the hole is better screened. Satellites, multiplets and vibrations are left out.", "method": "Plane-wave PAW DFT in VASP 6.6.1, in r²SCAN, RPBE and PBEsol, all on that one structure, with a cutoff of 450 eV, real-space projectors, Gaussian smearing of 0.15 eV, a Γ-centred 3×3 mesh, and the Coulomb kernel cut off across the vacuum. The PAW files are Rh, N_GW and H. Each energy is the difference of two self-consistent total energies, with and without the hole (ΔSCF). The hole is spherical and has no spin, and the rest of the core is frozen. The runs have no spin. The electron goes to the Fermi level. Our own classical correction, for a charge and its mirror image with the calculated dipole, takes out the repulsion of the hole's periodic images. Charges are Bader's, from critic2, and count the hole's own. They're only a rough guide to a shift, since a hole makes its atom's basin swell, and the border between two atoms of one element moves easily. So a species' gain of Bader electrons overstates what the hole draws from the slab, most of all where its atom is bonded to the surface. A bond here is a distance within about 0.4 Å of the sum of two covalent radii.", "scale": "The calculation gives only differences, so each functional is made to match one measured line of each element, which no shift depends on: N 1s at 405.52 eV in NH3 gas (as given by Jana and Herbert, 2023); Rh 3d5/2 at 307.2 eV from the Fermi level in rhodium (as given by the X-Ray Data Booklet).", "known_errors": "Our lab check was on faces of metals, clean and with atoms or small molecules. r²SCAN missed 19 measured shifts of the substrate's own top atoms by 0.07 eV on average, or 20% of their mean size (RPBE by 0.06 eV and PBEsol by 0.06 eV), and by 0.1 at most, and had the right sign in 15 of the 15 of 0.2 eV or more. It missed 34 binding energies by 0.20 eV on average, or 0.05% (RPBE by 0.26 eV and PBEsol by 0.27 eV), and by 0.7 at most. In a change of those from one species or surface to another it missed by 0.29 eV, or 23% of the changes' mean size. That met our own marks. On the molecules by which we chose the PAW files, r²SCAN's shifts differed on average from those of all-electron PySCF, whose whole core relaxes, by 0.04 eV for N (1%; 8 molecules; 0.02 eV in the final-state part alone). No all-electron calculation has tested the frozen core of Rh. In tests on Al, Cu or Ru, a line moved by 0.02 eV on average and 0.07 at most with the holes twice as far apart, at the same coverage (6 holes, in PBEsol); by 0.01 eV on average and 0.02 at most with a finer k-mesh (6 holes, in PBEsol); by 0.04 eV on average and 0.14 at most with a cutoff of 600 eV and exact projectors (6 holes, in r²SCAN). At the top of a tall species the holes' distance moved one by 0.11 eV. No thicker slab of a metal was tested. No shift of a surface species from a free molecule was checked against measurements, and such a one also has the error of the face's vacuum level. The lines are for this coverage, and include the field of the species in the other cells. In three PBEsol tests outside metals, a quarter of the coverage moved a line by 0.14 to 0.37 eV, or 14 to 27% of the species' change to the vacuum level. A line also depends on its structure: bonds 0.02 Å shorter moved one molecule's Hf 4f by 0.22 eV.", "substrate": {"about": "Its own lines are of a hole in a supercell of 64 atoms of the bulk crystal, at the slab's calculated lattice. The scales' crystals have lattices of their own, so even a pure metal's line can differ a little from the one that sets its scale.", "binding_energy_eV": {"Rh 3d5/2": {"r²SCAN": 307.22, "RPBE": 307.22, "PBEsol": 307.22}}, "clean_face's_work_function_eV": {"r²SCAN": 5.14, "RPBE": 4.97, "PBEsol": 5.29}, "work_function_with_the_species_in_r²SCAN_eV": 3.61}, "lines": [{"line": "N 1s", "atom": "N1", "which_is": "N in N2H4, bonded to 2 H and N, and to Rh of the surface", "atoms_like_it_with_itself": 2, "bond_lengths_ang": {"H": [1.02, 1.02], "N": [1.47], "surface Rh": [2.12]}, "height_over_the_clean_face's_outermost_heavy_atom_ang": 2.1, "binding_energy_eV": {"r²SCAN": 401.16, "RPBE": 401.08, "PBEsol": 401.1}, "shifts": [{"from": "free N2H4's N bonded to 2 H and N", "eV": {"r²SCAN": 0.34, "RPBE": 0.12, "PBEsol": 0.39}, "initial-state_part_in_r²SCAN_eV": 4.11, "final-state_part_in_r²SCAN_eV": -3.77}], "in_r²SCAN": {"bader_charge_without_and_with_the_hole_e": [-0.79, -1.0], "species'_gain_of_bader_electrons_with_the_hole": 0.69, "correction_for_the_hole's_images_already_included_eV": 0.0}}, {"line": "Rh 3d5/2", "atom": "Rh2", "which_is": "surface Rh bonded to 9 Rh, and to N of the species", "atoms_like_it_with_itself": 2, "bond_lengths_ang": {"Rh": "2.67 to 2.72", "species N": [2.13]}, "height_over_the_clean_face's_outermost_heavy_atom_ang": 0.1, "binding_energy_eV": {"r²SCAN": 307.17, "RPBE": 307.13, "PBEsol": 307.14}, "shifts": [{"from": "the substrate's own line", "eV": {"r²SCAN": -0.05, "RPBE": -0.09, "PBEsol": -0.08}, "initial-state_part_in_r²SCAN_eV": -0.2, "final-state_part_in_r²SCAN_eV": 0.15}], "in_r²SCAN": {"bader_charge_without_and_with_the_hole_e": [0.08, -0.04], "correction_for_the_hole's_images_already_included_eV": 0.0}}], "agreement_of_the_functionals": {"shifts_whose_sign_they_agree_on": 1, "shifts_whose_sign_they_disagree_on": 0, "other_shifts_within_0.1_eV_of_zero_in_one_or_more": 1, "their_mean_span": "0.15 eV, or 78% of the shifts' mean size"}, "clean_face's_top_atoms'_binding_energies_in_r²SCAN_eV": ["Rh bonded to 9 Rh, 0.0 Å deep: 306.79", "Rh bonded to 12 Rh, 2.2 Å deep: 307.41"], "structure": {"about": "In Å, with z along the outward normal. The atoms with lines are numbered, and the rest of the species and the slab's nearest atoms follow.", "cell_ang": [[10.714, 0.0, 0.0], [-5.357, 9.279, 0.0], [0.0, 0.0, 20.0]], "atoms": ["N1 0.00 0.00 0.00", "Rh2 2.07 0.09 -2.03", "N 1.46 0.17 0.00", "H 1.89 -0.52 0.61", "H 1.67 1.11 0.33", "H -0.44 0.69 0.61", "H -0.22 -0.94 0.32", "Rh -0.60 0.09 -2.04", "Rh 3.40 0.85 -4.25", "Rh 4.76 0.09 -2.12", "Rh 3.42 2.42 -2.12", "Rh 3.42 -2.24 -2.12", "Rh 2.08 -1.45 -4.26", "Rh 0.74 0.87 -4.28", "Rh 0.73 2.46 -2.14", "Rh 0.74 -2.28 -2.14", "Rh -1.95 -2.24 -2.12", "Rh -1.95 2.42 -2.12"]}, "run_times": ["the ground state of a slab in VASP, in PBEsol and then RPBE and then r²SCAN (70 atoms): 1,175 s on 16 vCPUs (Intel Xeon).", "a core hole of a slab in VASP, in PBEsol and then RPBE and then r²SCAN, 2 runs (70 atoms): 2,746 to 3,750 s each on 16 vCPUs (AMD EPYC, Intel Xeon)."]}